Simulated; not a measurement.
{"formula": "Ge", "space_group": "Fd-3m", "property": "the optical frequencies, with the atoms that move in each", "method": {"name": "lattice dynamics at Γ, starting from the crystal as relaxed in PBE", "program": "our DFT code", "run_in": "PBE", "as_run": ["Our DFT code calculated the vibrations at Γ by perturbation theory in PBE, for the relaxed crystal."], "in_general": "The harmonic frequencies at the zone centre of the primitive cell are calculated in the ground state's own method and magnetic order, for a metal or an insulator. They leave out the longitudinal shift, anharmonicity and the rest of the zone, so they can't show that a crystal is stable. Against 15 or more crystals' measurements, r²SCAN's and HSE06's highest frequency was typically 2 or 3% off, more if soft. Our DFT code gives the force constants, or VASP the forces on displaced atoms, from which our own scripts take them. The scripts impose the crystal's symmetry and the acoustic sum rule, and find the modes."}, "notes": ["Our DFT code calculated the vibrations at Γ by perturbation theory in PBE, for the relaxed crystal."], "structure": {"origin_choice": 2, "cell": {"a": 5.761}, "sites": [["Ge", "8a", 0.125, 0.125, 0.125]], "relaxed_in": "PBE", "starting_structure": "a measured one from the Crystallography Open Database"}, "values": {"lowest_optical_vibration_at_Γ_in_cm⁻¹": 272, "highest_vibration_at_Γ_without_the_longitudinal_shift_in_cm⁻¹": 272}, "notes_on_the_results": {"notes": ["Optical vibrations at Γ in cm⁻¹: 272 (×3).", "The root mean square of all the frequencies at Γ, with the three acoustic ones as zero, is 192 cm⁻¹."]}, "run_times": {"this_calculation": ["Our DFT code, PBE DFPT Γ-point phonons with their ground state (2 atoms, 16×16×16 k-mesh): 40 s on 4 vCPUs (Intel Xeon)."]}}